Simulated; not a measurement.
{"series": "Reduction of V(IV) with 1 × L, at a net charge of 0, to V(III), with no proton", "what_changes": "the ligand L", "about": "These values are gathered from the members' own records, and the series may have further members that aren't given here. A pair of members is compared in the methods that have both. The methods disagree on it if two put it in opposite orders, each by more than any stated margin, and it's otherwise too close to tell if one is within that margin. Signs are counted likewise. A percentage is null where the mean size is within the margin. Agreement between methods doesn't show that they're right.", "quantities": [{"quantity": "standard potential against the hydrogen electrode, in V, with 12 outer waters", "methods_and_checks": ["Single points in def2-TZVPD and SMD water, with any CCSD(T) in a local approximation (DLPNO) and near its basis limit, on B3LYP-D4's structures and vibrations of the lowest forms that a learned potential proposed, at 25 °C. Any CCSD(T) has ωB97M-V's outer waters. All methods share their arrangements, which scatter by about 6 kJ/mol a solute, so small differences between members may be chance. Against 76 potentials that were measured, or follow from measured constants, ωB97M-V's values with 12 outer waters were 0.20 V off on average (34% of their mean size), with a mean error of +0.12. The other methods' average misses were: PBE0-D3(BJ) 0.19, r²SCAN-D4 0.31, CCSD(T) 0.08 (on 12). Between like-charged cases that differ only in the ion or the ligand, the 104 changes were off by 35% of their measured mean size, and 96% of the 83 of 0.2 V or more had the right sign. Within one oxidation state, the 46 changes were off by 14% of their measured mean size, and 100% of the 35 of 0.2 V or more had the right sign. The check of ωB97M-V, whose marks were 0.3 V, 50% and 85%, was passed."], "members": [{"member": "chloride", "note": "[VOCl(OH)(H₂O)₂] + e⁻ ⇌ [VCl(OH)₃(H₂O)]⁻.", "ωB97M-V": 0.06, "PBE0-D3(BJ)": 0.02, "r²SCAN-D4": -0.36}, {"member": "fluoride", "note": "[VOF(OH)(H₂O)₃] + e⁻ ⇌ [VF(OH)₃(H₂O)₂]⁻. Its record lists a doubt.", "ωB97M-V": 0.05, "PBE0-D3(BJ)": 0.02, "r²SCAN-D4": -0.39}], "agreement": {"margin": 0.05, "all methods": {"on_each_member's_sign": {"agree": 0, "disagree": 1, "too_close_to_tell": 1}, "on_each_pair's_order": {"agree": 0, "disagree": 0, "too_close_to_tell": 1}}, "PBE0-D3(BJ) against ωB97M-V": {"on_each_member's_sign": {"agree": 0, "disagree": 0, "too_close_to_tell": 2}, "on_each_pair's_order": {"agree": 0, "disagree": 0, "too_close_to_tell": 1}, "mean_difference": -0.035, "mean_absolute_difference_as_percent_of_the_mean_size": 63.6, "mean_absolute_difference_in_changes_between_members_as_percent_of_their_mean_size": null}, "r²SCAN-D4 against ωB97M-V": {"on_each_member's_sign": {"agree": 0, "disagree": 1, "too_close_to_tell": 1}, "on_each_pair's_order": {"agree": 0, "disagree": 0, "too_close_to_tell": 1}, "mean_difference": -0.43, "mean_absolute_difference_as_percent_of_the_mean_size": 781.8, "mean_absolute_difference_in_changes_between_members_as_percent_of_their_mean_size": null}}}, {"quantity": "standard potential against the hydrogen electrode, in V, with no outer waters", "methods_and_checks": ["Single points in def2-TZVPD and SMD water, with any CCSD(T) in a local approximation (DLPNO) and near its basis limit, on B3LYP-D4's structures and vibrations of the lowest forms that a learned potential proposed, at 25 °C. Each species' form was chosen by ωB97M-V, allowing for outer waters, and so needn't be its lowest without them, or in another method. Against 76 potentials that were measured, or follow from measured constants, ωB97M-V's values with no outer waters were 0.47 V off on average (83% of their mean size), with a mean error of +0.43. The other methods' average misses were: PBE0-D3(BJ) 0.36, r²SCAN-D4 0.27, LC-ωPBE-D3(BJ) 0.44, CCSD(T) 0.29 (on 12). Between like-charged cases that differ only in the ion or the ligand, the 104 changes were off by 29% of their measured mean size, and 99% of the 83 of 0.2 V or more had the right sign. Within one oxidation state, the 46 changes were off by 18% of their measured mean size, and 100% of the 35 of 0.2 V or more had the right sign. The check of ωB97M-V, whose marks were 0.3 V, 50% and 85%, was missed."], "members": [{"member": "chloride", "note": "[VOCl(OH)(H₂O)₂] + e⁻ ⇌ [VCl(OH)₃(H₂O)]⁻.", "ωB97M-V": 0.23, "PBE0-D3(BJ)": -0.03, "r²SCAN-D4": -0.38, "LC-ωPBE-D3(BJ)": 0.05}, {"member": "fluoride", "note": "[VOF(OH)(H₂O)₃] + e⁻ ⇌ [VF(OH)₃(H₂O)]⁻ + H₂O. Its record lists a doubt.", "ωB97M-V": 0.13, "PBE0-D3(BJ)": -0.08, "r²SCAN-D4": -0.49, "LC-ωPBE-D3(BJ)": -0.01}], "agreement": {"margin": 0.05, "all methods": {"on_each_member's_sign": {"agree": 0, "disagree": 2}, "on_each_pair's_order": {"agree": 0, "disagree": 0, "too_close_to_tell": 1}}, "PBE0-D3(BJ) against ωB97M-V": {"on_each_member's_sign": {"agree": 0, "disagree": 1, "too_close_to_tell": 1}, "on_each_pair's_order": {"agree": 0, "disagree": 0, "too_close_to_tell": 1}, "mean_difference": -0.235, "mean_absolute_difference_as_percent_of_the_mean_size": 130.6, "mean_absolute_difference_in_changes_between_members_as_percent_of_their_mean_size": 50.0}, "r²SCAN-D4 against ωB97M-V": {"on_each_member's_sign": {"agree": 0, "disagree": 2}, "on_each_pair's_order": {"agree": 1, "disagree": 0}, "mean_difference": -0.615, "mean_absolute_difference_as_percent_of_the_mean_size": 341.7, "mean_absolute_difference_in_changes_between_members_as_percent_of_their_mean_size": 10.0}, "LC-ωPBE-D3(BJ) against ωB97M-V": {"on_each_member's_sign": {"agree": 0, "disagree": 0, "too_close_to_tell": 2}, "on_each_pair's_order": {"agree": 1, "disagree": 0}, "mean_difference": -0.16, "mean_absolute_difference_as_percent_of_the_mean_size": 88.9, "mean_absolute_difference_in_changes_between_members_as_percent_of_their_mean_size": 40.0}}}]}